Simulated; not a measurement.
{"step": "SiCH3* → CH3* + Si*", "face": "HfSi(210)", "about": "Part of a network of reactions for the thermal atomic layer deposition of HfSi on itself. The slab was cut from the crystal at rev-vdW-DF2's lattice (a = 6.878, b = 3.778, c = 5.234 Å), and is 6.0 Å thick, with its lowest 42% of atoms held and Si outermost. In rev-vdW-DF2 it had the lowest surface energy of 39 endings of 9 low-index faces that aren't polar, each in its smallest cell, at chemical potentials midway between those of the film's equilibria with its two neighbouring solids. In rev-vdW-DF2's tests of this slab with Cl, CO and an adatom, a finer k-mesh than the energies' moved an energy of adsorption by up to 0.004 eV (0.2%), a wider cell (where the site was the same) by 0.009 eV (0.5%), and more held layers by 0.07 eV (4.1%), where the percentages are of those energies' mean size.", "method": "Plane-wave PAW DFT in our DFT code. rev-vdW-DF2 made the structures and vibrations, from starts that learned potentials proposed, and r²SCAN+rVV10, optB88-vdW and RPBE are single points on those structures. optB88-vdW is close kin to rev-vdW-DF2, so their agreement shows little, and RPBE has no dispersion, so it binds large fragments too weakly. A star marks what is adsorbed. Each fragment is alone in its cell on a clean face, where a film that grows is crowded and rough. Energies are electronic, with no zero-point energy unless they say so. The slab is Hf24Si24, with its lowest 20 atoms held, in a cell of 1.07 nm² by 22.5 Å, with a dipole correction. Its k-mesh is 2×2 shifted for structures and 3×3 for energies, which are extrapolated from a Gaussian smearing of 0.2 eV. Each energy had a search for lower electronic states. rev-vdW-DF2's also tested for a magnet, and the other methods have spin only where it found one. Wavenumbers are with the slab held still, so by the reduced mass the stretch of a bond to one of its atoms is too low, by up to about half where that atom is much the lighter. Reactants and products are each at their lowest found, and apart, from runs that aren't among those timed here. Atoms count as bonded within 1.22 times the sum of their covalent radii plus 0.1 Å, and hollows of different stacking aren't told apart.", "search": "The learned potential PET-MAD began 18 scans and 40 guesses with the bonds half made, and refined the lowest, which it also tried at 24 other places. Another learned potential climbed from 32 copies of the lowest tops. DFT tried 3 of the lowest paths, and a lower one may exist. Moves between sites and conformers are taken to be faster than the step. One calculator jumped between all these structures, which is the likely cause of any warning on its trajectory's energy.", "known_errors": ["Against 15 barriers of small molecules on Ru, Rh, Ir and NiAl, derived from measurements (three are those of functionals that match molecular beams, one of them RPBE), the mean absolute error was 0.41 eV (46% of the mean size) in rev-vdW-DF2, 0.50 (55%) in r²SCAN+rVV10, 0.35 (39%) in optB88-vdW and 0.16 (18%) in RPBE. On average rev-vdW-DF2 put the 7 from the gas 0.56 eV (77%) too low, the 5 splittings on the surface 0.29 eV (31%) too low and the 3 recombinations 0.28 eV (22%) too high. In rev-vdW-DF2, 29 differences between them of over 0.2 eV (0.87 on average) were 58% off, and 86% had the right sign. So rev-vdW-DF2 missed our pass mark (0.2 eV and 25%, with differences under 50% off and 85% right in sign). RPBE met it. Trends between faces are barely tested. No measured case had a halogen, a precursor or a large ligand, or was on Mo or a silicide.", "A random 162 steps were searched again on PET-MAD alone, about three times as hard and from another seed. In rev-vdW-DF2 its top was over 0.1 eV lower (about 14% of a typical barrier) in 24, and that much higher in 11. Only 10 of the lower ones were converged saddles that lead to the products, and those were at most 0.5 eV lower.", "As a test of the program alone, VASP made r²SCAN+rVV10 single points on the same structures for 1099 steps of smaller fragments without spin. Its barriers differed from our DFT code's by a mean 0.004 eV (0.6% of their mean size), and by at most 0.03."], "outcome": "The top is a saddle that was converged on DFT's forces, with a negative curvature along its mode. DFT relaxations from its two sides gave the structures before and after it. Those could stop at 0.05 eV/Å, so either may be a shelf and no true minimum.", "top_above_the_reactants_eV": {"rev-vdW-DF2": 0.69, "r²SCAN+rVV10": 0.78, "optB88-vdW": 0.68, "RPBE": 0.76, "range": "0.10 eV, 14% of their mean size (0.10 eV without RPBE)"}, "reaction_energy_eV": {"rev-vdW-DF2": 0.18, "r²SCAN+rVV10": 0.19, "optB88-vdW": 0.23, "RPBE": 0.41, "range": "0.23 eV, 91% of their mean size (0.05 eV without RPBE)", "signs": "agree"}, "rates": {"about": "By transition-state theory, at kT/h over the highest in free energy of the top and the two sides, with no tunnelling, diffusion or count of equivalent paths. Where two fragments meet, a constant is per site, and is to be multiplied by both coverages. The adsorbate's atoms vibrate harmonically on a rigid slab, with imaginary modes and those under 50 cm⁻¹ raised to that, which understates the entropy of what is loosely bound.", "°C": [200, 300, 400], "forward": {"rev-vdW-DF2_zero_point_change_to_the_top_eV": -0.06, "rev-vdW-DF2_prefactor_over_the_top_at_300_°C_per_s": "1.5e+12", "log10_rate_constant_per_s": {"rev-vdW-DF2": [5.4, 6.6, 7.5], "r²SCAN+rVV10": [4.5, 5.9, 6.8], "optB88-vdW": [5.5, 6.7, 7.5], "RPBE": [4.7, 6.0, 6.9], "range": [1.0, 0.8, 0.7], "range_without_RPBE": [1.0, 0.8, 0.7]}}, "backward": {"rev-vdW-DF2_zero_point_change_to_the_top_eV": -0.03, "rev-vdW-DF2_prefactor_over_the_top_at_300_°C_per_s": "1.9e+13", "log10_rate_constant_per_s": {"rev-vdW-DF2": [8.2, 9.1, 9.8], "r²SCAN+rVV10": [7.3, 8.4, 9.2], "optB88-vdW": [8.8, 9.6, 10.2], "RPBE": [9.9, 10.5, 11.0], "range": [2.6, 2.1, 1.8], "range_without_RPBE": [1.5, 1.2, 1.0]}}}, "in_rev-vdW-DF2": {"apart": {"SiCH3*": "Si to 3 Hf and 1 Si", "CH3*": "C to 2 Hf and 1 Si; H to 1 Hf (×2)", "Si*": "Si to 3 Hf and 2 Si"}, "along_the_path": {"before": {"eV_against_the_top_on_the_structures_mesh": -0.69, "parting_C1–Si5_Å": 1.91, "bonded": "Si to 3 Hf and 1 Si"}, "top": {"eV_against_the_top_on_the_structures_mesh": 0.0, "parting_C1–Si5_Å": 2.55, "bonded": "C to 1 Hf; H to 1 Hf; Si to 3 Hf and 2 Si"}, "after": {"eV_against_the_top_on_the_structures_mesh": -0.28, "parting_C1–Si5_Å": 3.56, "bonded": "C to 1 Hf; Si to 3 Hf and 2 Si"}}, "at_the_top": {"bonds_to_the_slab_Å": {"C1–Hf(s)": [2.33], "H3–Hf(s)": [2.31], "Si5–Si(s)": [2.33, 2.61], "Si5–Hf(s)": [2.94, 3.11, 3.31]}, "own_bonds_Å": {"C1–H2": 1.1, "C1–H3": 1.13, "C1–H4": 1.1}, "bader_charge_e": -0.46, "bader_charges_e": {"C1": -0.47, "H2": 0.01, "H3": -0.03, "H4": 0.02, "Si5": -0.01}, "work_function_eV": {"clean": 4.4, "with_it": 4.4}, "d_band_centre_of_the_bonded_atoms_when_clean_eV": 1.4, "largest_move_of_a_slab_atom_Å": 0.41, "wavenumbers_cm-1": "179i 90 126 142 195 305 341 537 619 1141 1315 1394 2667 2992 3058", "structure_Å": "C1 0.00 0.00 2.10; H2 -0.85 -0.29 2.72; H3 0.57 -0.95 1.89; H4 0.68 0.65 2.66; Si5 -1.60 1.78 1.21; Hf(s) 0.04 -0.18 -0.23; Si(s) -1.78 1.83 -1.11; Hf(s) 0.65 3.06 -0.86; Hf(s) -2.31 4.36 -0.38; Si(s) -2.75 -0.24 0.02"}}, "run_times": ["a search for a fragment's poses with the learned potential PET-MAD (53 atoms): 111 s on 16 vCPUs (AMD EPYC).", "a search for a step's saddles with the learned potential PET-MAD (53 atoms): 595 s on 16 vCPUs (AMD EPYC).", "rev-vdW-DF2 search for a saddle and its ends in our DFT code, with the learned potential PET-MAD choosing the steps (53 atoms): 596 s on 16 vCPUs (AMD EPYC).", "rev-vdW-DF2 relaxation of a slab in our DFT code (48 atoms): 69 s on 16 vCPUs (Intel Xeon).", "rev-vdW-DF2 single point on a slab in our DFT code, with a search for lower electronic states, 3 runs (48 to 53 atoms): 25 to 405 s each on 16 vCPUs (Intel Xeon).", "r²SCAN+rVV10 single point on a slab in our DFT code, with a search for lower electronic states, 2 runs (48 to 53 atoms): 90 to 144 s each on 16 vCPUs (AMD EPYC).", "optB88-vdW single point on a slab in our DFT code, with a search for lower electronic states, 2 runs (48 to 53 atoms): 50 to 95 s each on 16 vCPUs (AMD EPYC, Intel Xeon).", "RPBE single point on a slab in our DFT code, with a search for lower electronic states, 2 runs (48 to 53 atoms): 24 to 25 s each on 16 vCPUs (AMD EPYC).", "searches for saddles and their ends with a learned potential, and not DFT (53 atoms): 20 s on one shared H100.", "rev-vdW-DF2 force constants of an adsorbate by finite differences in our DFT code (53 atoms): 250 s on 16 vCPUs (AMD EPYC)."]}